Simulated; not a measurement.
{"formula": "RbCuO", "space_group": "I4/mmm", "property": "Bader charges", "method": {"name": "r²SCAN, with Bader's analysis of the density", "program": "our DFT code", "known_error": "In our tests on over 100 crystals, our DFT code's and VASP's mean charges of an element differed by 0.01 e in the median, and by about 0.3 e at most, in perchlorates, where our DFT code's match a calculation with all the electrons."}, "notes": ["A Bader charge is not an oxidation state: in a salt it's usually smaller, and in an alloy it also counts how the atoms share the space.", "Our own script averages the atoms' charges, and gives any maximum of the density on a bond between two like atoms of a non-metal or metalloid to those atoms.", "The remaining notes are on the crystal's structure and ground state.", "r²SCAN puts Cu's and Ag's filled d levels too high, so such a compound's gap is typically 0.8 to 1.5 eV too narrow, and can close."], "structure": {"cell": {"a": 9.477, "c": 5.822}, "sites": [["Rb", "8i", 0.3047, 0, 0], ["Cu", "8h", 0.3645, 0.3645, 0], ["O", "8j", 0.2286, 0.5, 0]], "relaxed_in": "r²SCAN", "starting_structure": "a measured one from the Crystallography Open Database"}, "values": {"mean_charges_e": {"Rb": 0.81, "Cu": 0.42, "O": -1.23}, "mean_basin_volumes_Å3": {"Rb": 27.5, "Cu": 21.8, "O": 15.4}}, "ground_state": {"method": "r²SCAN", "program": "our DFT code", "energy_above_hull_meV_per_atom": 0, "magnetic_order": "none"}, "run_times": {"this_property": ["Our DFT code, r²SCAN single point with Bader charges (12 atoms, 160 k-points): 28 s on 4 vCPUs (AMD EPYC)."]}}